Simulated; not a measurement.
{"subject": "Segregation of O as an interstitial to the Σ5 (310)[001] symmetric tilt boundary of IrAl (CsCl type)", "series": ["Guests as interstitials at the Σ5 (310)[001] symmetric tilt boundary of IrAl (CsCl type), in which the guest changes", "O as an interstitial at the grain boundaries of IrAl (CsCl type), in which the boundary changes"], "method": "Plane-wave PAW r²SCAN, at a cutoff of 570 eV, with no spin–orbit coupling, zero-point energy or entropy. The periodic cell has 156 sites and one guest for every 0.85 nm² of the boundary, 9.0 Å from its images. Its size is fixed, and its second boundary, whose atoms are held, is 12.8 Å away. The learned potential PET-MAD proposed forms at the boundary from 66 starts. r²SCAN relaxed 5 of those forms, mostly the likeliest to be lowest. The perfect crystal, in a cell of 128 sites, was searched likewise. Throughout, the perfect crystal included, the guest is an added atom. It may prefer another sort of site, which isn't compared here. A guest beside a vacancy wasn't tried, and a large one may lie lower there. Relaxations ran to 0.015 eV/Å, looser than the program's default, on 4 k-points with a Gaussian smearing of 0.25 eV. Each energy is a single point on 26 k-points, at a smearing of 0.15 eV, with a search for lower electronic states, extrapolated to no smearing. In those the program solves a few k-points and interpolates to the rest, which isn't its default, and the search's trials take a coarser mesh. The other cells' meshes are about as dense. The other methods are such single points on r²SCAN's lowest structures, scaled to their own volume of IrAl: PBEsol (510 eV, lengths × 0.9984) and RPBE (510 eV, lengths × 1.0128). Neighbours are an element's atoms up to 1.25 times as far as its nearest. A segregation energy is a form's energy less that of the guest's lowest form in the perfect crystal, so a negative one means that the boundary binds it. The perfect crystal's lowest form was also relaxed in r²SCAN in a cell of 432 sites. That changes its lowest energy by -0.19 eV in r²SCAN, and the segregation energies count from there. PBEsol and RPBE take r²SCAN's change. Whether the guest would dissolve or precipitate isn't tested.", "known_errors": "In our tests on 6 cases in conducting compounds, twice the area moved the lowest segregation energy by 0.03 eV on average (3% of the mean size, and at most 0.05 eV), and the change in the work of separation by 0.02 eV on average (2% of the mean size, and at most 0.03 eV). Harder searches on other potentials found a form over 0.05 eV lower, in the bulk or at the boundary, in 1 of 20 random cases, and on the faces in 1 of 20. The wider cells were of NiAl, RuAl and TiN, the searches were in those, ZrN and TaN, and neither had a silicide or an antisite. An added guest in a conducting compound has many forms. Perfect IrAl is barely stable against vacancies, and in r²SCAN slightly unstable. ", "lab_check": "Too few measurements could be compared to pass or fail our segregation energies in conducting compounds. Against the only one, a loosely measured free energy in NiAl, r²SCAN bound the guest too strongly, by 438% of the measured size.", "clean_boundary": {"method": "r²SCAN", "crystal": "CsCl type", "sigma": 5, "disorientation_deg": 36.87, "energy_J_m2": 1.369, "excess_volume_A": 0.5, "work_of_separation_J_m2": 3.67, "roomiest_hole_radius_A": 2.25, "roomiest_hole_radius_in_the_bulk_A": 1.67, "repeat_in_coincidence_cells": 1, "found_by": "A search of 1,011 trials on interatomic potentials, ranked by the learned PET-MAD, varied the grains' slide, the boundary's number of atoms and its repeat, at the crystal's composition. r²SCAN relaxed the lowest candidates, and this is the lowest of those that ended soundly, or the simplest that ties with it."}, "in_the_perfect_crystal": [{"form": "interstitial", "r²SCAN": {"nearest_site_of_the_clean_cell_A": 1.65, "guest_to_neighbours_A": {"Al": [1.8, 1.8], "Ir": [2.01, 2.01]}, "guest_Voronoi_volume_A3": 9.0, "largest_move_of_the_host_A": 0.36, "guest_Bader_charge_e": -1.49}}], "at_the_boundary": [{"form": "interstitial, on the plane", "such_places_per_nm2": 3.53, "r²SCAN": {"nearest_site_of_the_clean_cell_A": 1.63, "guest_to_neighbours_A": {"Al": [1.77, 1.79, 1.81]}, "guest_Voronoi_volume_A3": 11.4, "largest_move_of_the_host_A": 0.18, "guest_Bader_charge_e": -1.74, "segregation_energy_eV": -3.03}}, {"form": "interstitial, on the plane", "such_places_per_nm2": 3.53, "r²SCAN": {"nearest_site_of_the_clean_cell_A": 1.6, "guest_to_neighbours_A": {"Al": [1.93, 1.93, 1.98, 1.98], "Ir": [2.21]}, "guest_Voronoi_volume_A3": 9.8, "largest_move_of_the_host_A": 0.62, "guest_Bader_charge_e": -1.76, "segregation_energy_eV": -2.88}}, {"form": "interstitial, 1.1 Å from the plane", "such_places_per_nm2": 7.06, "r²SCAN": {"nearest_site_of_the_clean_cell_A": 1.67, "guest_to_neighbours_A": {"Al": [1.81, 1.81], "Ir": [2.04, 2.07]}, "guest_Voronoi_volume_A3": 11.2, "largest_move_of_the_host_A": 0.48, "guest_Bader_charge_e": -1.45, "segregation_energy_eV": -2.18}}, {"form": "interstitial, on the plane", "such_places_per_nm2": 3.53, "r²SCAN": {"nearest_site_of_the_clean_cell_A": 1.77, "guest_to_neighbours_A": {"Al": [1.88, 1.88], "Ir": [2.26, 2.26]}, "guest_Voronoi_volume_A3": 10.7, "largest_move_of_the_host_A": 0.17, "guest_Bader_charge_e": -1.52, "segregation_energy_eV": -2.02}}, {"form": "interstitial, on the plane", "such_places_per_nm2": 3.53, "r²SCAN": {"nearest_site_of_the_clean_cell_A": 1.54, "guest_to_neighbours_A": {"Al": [1.83, 1.83], "Ir": [2.11, 2.11, 2.62, 2.63]}, "guest_Voronoi_volume_A3": 10.3, "largest_move_of_the_host_A": 0.29, "guest_Bader_charge_e": -1.46, "segregation_energy_eV": -1.57}}], "lowest_form": {"segregation_energy_eV": {"r²SCAN": -3.03, "PBEsol": -2.73, "RPBE": -2.66}, "agreement": "The methods agree on the sign. In r²SCAN, PBEsol and RPBE the boundary binds the guest. They span 0.37 eV, or 12% of the largest."}, "cohesion": {"method": "The cell is parted at the weakest cut that was found for the clean boundary (others may be as weak) by 13 Å of vacuum, with a dipole correction, and relaxed. The change in the work of separation is the guest's energy on the faces less that in its lowest form at the boundary (Rice and Wang's measure), so a positive one strengthens it and a negative one embrittles it. This is ideal brittle parting, with no plasticity, and it matters only as far as the guest gathers there. r²SCAN relaxed 4 of the potential's forms on the faces.", "lab_check": "Too few measurements could be compared to pass or fail our changes to cohesion in conducting compounds. r²SCAN had the right sign for 0 of 2 guests that mechanical tests find to strengthen NiAl's boundaries, or for 2 of 2 with the guest left where the cut finds it. No other compound was checked.", "with_the_guest_in_its_lowest_form_on_or_just_under_either_face": {"form": "added, 1.1 Å beyond the outermost plane of a face that ends in Al", "r²SCAN": {"guest_to_neighbours_A": {"Al": [1.77, 1.77]}, "largest_move_of_the_host_A": 0.11, "guest_Bader_charge_e": -1.56, "change_in_work_function_eV": 0.31, "segregation_energy_eV": -4.26}, "change_in_work_of_separation_eV_per_guest": {"r²SCAN": -1.23, "PBEsol": -1.25, "RPBE": -1.38}, "at_this_coverage": {"r²SCAN": {"J_m2": -0.23, "percent_of_the_clean_work": -6.3}}, "agreement": "The methods agree on the sign. In r²SCAN, PBEsol and RPBE it lowers the work of separation of the boundary. They span 0.15 eV, or 11% of the largest."}, "with_the_guest_left_where_that_cut_finds_it": {"form": "added, in the outermost plane of a face that ends in Al", "r²SCAN": {"guest_to_neighbours_A": {"Al": [1.76], "Ir": [2.19, 2.19]}, "largest_move_of_the_host_A": 0.35, "guest_Bader_charge_e": -1.24, "change_in_work_function_eV": 0.01, "segregation_energy_eV": -3.1}, "change_in_work_of_separation_eV_per_guest": {"r²SCAN": -0.07, "PBEsol": -0.19, "RPBE": -0.22}, "at_this_coverage": {"r²SCAN": {"J_m2": -0.01, "percent_of_the_clean_work": -0.4}}, "agreement": "The methods agree on the sign. In r²SCAN, PBEsol and RPBE it lowers the work of this parting, which isn't the easiest. They span 0.15 eV, or 68% of the largest."}}, "structure": {"about": "The lowest form at the boundary, relaxed in r²SCAN, in Å, from the guest outwards. The boundary is normal to z.", "cell": [[8.981, 0.0, 0.0], [0.0, 9.467, 0.0], [0.0, 0.0, 25.613]], "atoms": "O 0.00 0.00 0.00; Al -0.01 1.30 -1.19; Al -0.02 -1.77 0.22; Al -0.01 1.16 1.39; Ir 1.58 -0.70 -2.10; Ir -1.61 -0.70 -2.10; Ir 1.56 -0.74 2.33; Ir -1.59 -0.74 2.33; Ir 1.50 3.04 0.13; Ir -1.52 3.04 0.12; Al 3.02 -1.60 0.14; Al -3.04 -1.60 0.14; Al 2.99 1.23 -1.17; Al -3.02 1.23 -1.17; Al 2.98 1.19 1.42; Al -3.01 1.19 1.42; Al -0.01 0.22 -3.87; Ir 1.50 -3.43 -1.17; Al -0.01 -2.57 -2.96; Ir -1.52 -3.43 -1.17; Ir 1.49 2.18 -2.96; Ir -1.51 2.18 -2.96; Ir 1.50 -3.48 1.43; Ir -1.53 -3.48 1.43; Ir 1.48 2.14 3.20; Al -0.01 0.18 4.12; Ir -1.50 2.14 3.20; Al -0.01 -2.62 3.22; Al -0.01 4.10 -1.82; Al -0.01 4.04 2.08; Al 3.01 0.22 -3.90; Ir 4.48 -0.68 -1.97; Al -3.03 0.22 -3.90; Al 3.01 -2.60 -2.98; Al -3.03 -2.60 -2.98; Ir 4.48 -0.71 2.25; Al 3.00 0.20 4.15; Al -3.02 0.20 4.15; Al 3.00 -2.64 3.24; Al -3.03 -2.64 3.24; Al 2.98 4.07 -1.83; Al -3.00 4.07 -1.83; Ir 4.48 2.98 0.13; Ir 1.48 -1.67 -4.90; Ir -1.51 -1.67 -4.90; Al 2.98 4.03 2.10; Al -3.01 4.03 2.10; Ir 1.48 -1.70 5.16; Ir -1.51 -1.70 5.16; Al -0.01 3.09 -4.86; Ir 4.48 -3.47 -1.16; Ir 4.48 2.19 -2.97; Ir 4.48 -3.50 1.42; Ir 4.48 2.16 3.21; Al -0.01 3.06 5.11; Ir 1.48 1.17 -5.79; Ir -1.51 1.17 -5.79; Ir 1.48 -4.51 -3.92; Ir -1.51 -4.51 -3.92; Ir 1.48 1.14 6.04; Ir -1.51 1.14 6.04; Ir 1.48 -4.54 4.18; Ir -1.51 -4.54 4.18; Al 2.98 3.09 -4.87; Al -3.00 3.09 -4.87; Al 2.97 3.06 5.11; Al -3.00 3.06 5.11; Al -0.01 -0.73 -6.77; Al -0.01 -3.58 -5.80; Ir 4.48 -1.67 -4.90; Ir 4.48 -1.70 5.15; Al -0.01 -3.61 6.05; Al -0.01 -0.76 7.03; Ir 4.48 1.17 -5.79; Al 2.98 -0.73 -6.78; Al 2.98 -3.59 -5.80; Al -3.01 -0.73 -6.78; Al -3.00 -3.59 -5.80; Ir 4.48 -4.51 -3.93; Ir 4.48 1.15 6.04; Ir 4.48 -4.55 4.19; Al 2.98 -3.61 6.05; Al -3.00 -3.61 6.05; Al 2.98 -0.75 7.03; Al -3.01 -0.75 7.03; Al -0.01 2.06 -7.70; Ir 1.48 3.98 -6.78; Ir -1.51 3.98 -6.78; Ir 1.48 3.96 7.03; Al -0.01 2.05 7.95; Ir -1.51 3.96 7.03; Ir 1.48 -2.65 -7.70; Ir -1.51 -2.65 -7.70; Al 2.98 2.06 -7.70; Ir 1.48 -2.67 7.95; Al -3.00 2.06 -7.70; Ir -1.51 -2.67 7.95; Al 2.98 2.05 7.95; Al -3.00 2.05 7.95; Ir 1.48 0.19 -8.64; Ir -1.51 0.19 -8.64; Ir 1.48 0.18 8.89; Ir -1.51 0.18 8.89; Ir 4.48 3.98 -6.78; Ir 4.48 3.96 7.03; Ir 4.48 -2.65 -7.70; Ir 4.48 -2.67 7.95; Ir 4.48 0.20 -8.64; Al -0.01 -1.72 -9.60; Al -0.01 -4.54 -8.69; Ir 4.48 0.18 8.89; Al -0.01 -1.73 9.85; Al -0.01 -4.55 8.94; Ir 1.48 2.96 -9.60; Ir -1.51 2.96 -9.60; Al 2.98 -1.72 -9.60; Al -3.01 -1.72 -9.60; Al 2.98 -4.54 -8.69; Al -3.01 -4.54 -8.69; Ir 1.48 2.95 9.85; Ir -1.51 2.95 9.85; Al 2.98 -1.73 9.85; Al -3.01 -1.73 9.85; Al 2.98 -4.55 8.94; Al -3.01 -4.55 8.94; Al -0.01 1.07 -10.72; Ir 4.48 2.96 -9.60; Al -0.01 1.07 10.98; Al 2.98 1.07 -10.72; Al -3.01 1.07 -10.72; Ir 4.48 2.95 9.85; Ir 1.48 -3.64 -10.59; Ir -1.51 -3.64 -10.59; Al 2.98 1.07 10.98; Al -3.01 1.07 10.98; Ir 1.48 -0.86 -11.39; Ir -1.51 -0.86 -11.39; Ir 1.48 -3.64 10.84; Ir -1.51 -3.64 10.84; Ir 1.48 -0.86 11.64; Ir -1.51 -0.86 11.64; Al -0.01 3.92 -11.38; Ir 4.48 -3.64 -10.59; Ir 4.48 -0.86 -11.39; Al -0.01 3.92 11.63; Ir 4.48 -3.65 10.84; Al 2.98 3.92 -11.38; Al -3.01 3.92 -11.38; Ir 4.48 -0.86 11.64; Al 2.98 3.92 11.63; Al -3.01 3.92 11.63; Ir 1.48 2.18 -12.68; Ir -1.51 2.18 -12.68; Al -0.01 -2.72 -12.68; Al 2.98 -2.72 -12.68; Al -3.01 -2.72 -12.68; Ir 4.48 2.18 -12.68"}, "run_times": ["relaxations with the learned potential PET-MAD, which propose the guest's sites, 3 runs (128 to 156 atoms): 128 to 253 s each on 16 vCPUs (AMD EPYC).", "r²SCAN relaxation, 12 runs (128 to 157 atoms): 139 to 1,111 s each on 8 vCPUs (AMD EPYC).", "r²SCAN single point, with a search for lower electronic states, in the DFT code, 10 runs (128 to 157 atoms): 34 to 91 s each on one H200.", "r²SCAN single point, with a search for lower electronic states, in the DFT code, 4 runs (129 to 433 atoms): 40 to 115 s each on one H100.", "PBEsol stresses of the perfect crystal, for its lattice, in the DFT code (2 atoms): 8 s on 16 vCPUs (AMD EPYC).", "PBEsol single point, with a search for lower electronic states, in the DFT code, 2 runs (128 to 129 atoms): 133 to 143 s each on 16 vCPUs (AMD EPYC).", "RPBE stresses of the perfect crystal, for its lattice, in the DFT code (2 atoms): 8 s on 16 vCPUs (AMD EPYC).", "RPBE single point, with a search for lower electronic states, in the DFT code (129 atoms): 92 s on 16 vCPUs (AMD EPYC).", "RPBE single point, with a search for lower electronic states, in the DFT code, 6 runs (128 to 157 atoms): 22 to 45 s each on one H200.", "PBEsol single point, with a search for lower electronic states, in the DFT code, 5 runs (156 to 157 atoms): 29 to 48 s each on one H200.", "r²SCAN relaxation (156 atoms): 204 s on 16 vCPUs (AMD EPYC).", "r²SCAN relaxation, 4 runs (156 to 157 atoms): 13 to 24 s each on one H200.", "r²SCAN relaxation, 2 runs (157 to 433 atoms): 17 to 26 s each on one H100.", "r²SCAN single point, with a search for lower electronic states, in the DFT code (128 atoms): 322 s on 16 vCPUs (AMD EPYC)."]}